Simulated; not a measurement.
{"material": "amorphous SiO₂/largely crystalline HfO₂ with an oxide layer of 75% B and 25% Hg", "family": "dipole layers between amorphous silica and largely crystalline hafnia", "design": {"dopant": "Hg", "codopant": "B", "share": 75}, "added_cations_1e14_per_cm2": {"B": 5.44, "Hg": 1.81}, "method": "Learned potentials made this structure. NEP89 quenched the two films, and PET-MAD relaxed them, and then, with every mass set to 25 u, melted the middle of the stack at 5000 K, held it at 3200 K for 4.5 ps, cooled it to 1400 K in 9 ps and then to 100 K, and relaxed it. r²SCAN at 500 eV (PAW, Γ point, dipole correction) then relaxed it for up to 12 steps, towards 0.12 eV/Å. Atoms tagged 0 stayed where the potentials put them, and those tagged 2 moved as one body. The undoped stacks' and crystalline oxides' values were calculated beforehand in the DFT code, with the same PAW files. A threshold shift is the vacuum step of a blank, which is the same stack with a layer of HfO₂, less this stack's.", "check_against_measurements": "This method missed its check: for six elements, differences between mean shifts were 0.32 V off, where 0.25 was allowed and predicting no change gives 0.44. That supports a large change's direction, and not its size. The other quantities are unchecked. No measured shift was compared for B. No measured shift was compared for Hg.", "limits": "There is no silicon channel, gate metal or fixed charge, and the layer was put at the interface by hand. The potentials have no explicit long-range electrostatics. PET-MAD's energies favour large dipoles more than r²SCAN's do, so it probably exaggerates differences between layers. The slab's free faces can set its gap. The melt's height is fixed by an assumed volume for each oxide, which the added thickness mostly repeats.", "note": "This is one small glass. Its step scatters from glass to glass by 0.6 to 1.2 V, depending on the layer, so only the mean of many is a prediction. A state's shares are as the DFT code divides it among the atoms, and another division would give other shares.", "zero_of_the_shifts": "The blank only adds HfO₂ to HfO₂, which should shift nothing, yet its vacuum step lies 0.26 ± 0.05 V from that of the stack with no layer, for an unknown cause. So the zero of these shifts is unsure by about that much, and those from the blank were mostly more negative than the measured ones.", "threshold_shift_of_all_cells_V": {"mean": -0.563, "standard_error": 0.1, "cells": 96, "mean_from_the_stack_with_no_layer": -0.303}, "r2SCAN": {"vacuum_step_hafnia_less_silica_eV": -0.925, "slab_gap_eV": 0.961, "highest_filled_state_shares": {"O": 0.96, "Si": 0.0, "Hf": 0.04, "B": 0.0, "Hg": 0.0}, "lowest_empty_state_shares": {"O": 0.47, "Si": 0.0, "Hf": 0.07, "B": 0.02, "Hg": 0.44}, "threshold_shift_V": -0.663, "largest_force_left_eV_per_angstrom": 1.377, "dopants": {"B": {"effective_coordination_number": 2.83, "oxygen_bond_angstrom": 1.349, "share_of_its_oxygens_on_Si": 0.53, "share_of_its_oxygens_on_Hf": 0.41}, "Hg": {"effective_coordination_number": 2.71, "oxygen_bond_angstrom": 2.191, "share_of_its_oxygens_on_Si": 0.5, "share_of_its_oxygens_on_Hf": 0.33}}, "Si_O_Si_bridges": 42, "oxygens_on_one_Si": 12, "O_O_bonds": 0}, "structure_from_the_learned_potentials": {"cell_angstrom": [10.5, 10.5, 29.0], "elements": "O Si O O Si O O O O O O O Si Si O O Si Si O O Si O O O O O O Si Si O Si Si O Si Si Si O Si O O O Si Si O O O O O Si Si O O Si Si O O O O O O Si O O O O Si O O O O Si O O O O Hf O O Hf O O O O O O O Hf O O O O O O Hf O O O O Hf O O O Hf Hf O O Hf Hf O O O O O O O O Hf O Hf O Hf Hf O Hf O Hf O Hf O Hf Hf O Hf O O Hf O Hf Hf O O Hf O Hf O B O O O B O Hg O B B B B Hg O O O O O", "tags": "1110101000100111000001001001111110110001010111110001001000010100101100101222221122111122212121221122121111222111111212221222212121112121222112111111111111111111111", "positions_angstrom": [[2.882, 5.929, 10.188], [1.967, 8.431, 12.483], [10.193, 2.143, 10.746], [10.174, 3.996, 5.414], [4.84, 3.856, 12.141], [6.128, 1.006, 5.892], [5.583, 1.38, 10.35], [4.032, 7.667, 8.515], [0.287, 7.834, 7.73], [8.171, 8.088, 8.079], [3.818, 2.725, 12.63], [9.475, 1.37, 5.805], [5.433, 10.312, 6.786], [3.272, 4.438, 9.741], [9.864, 8.185, 9.996], [9.744, 10.244, 11.408], [9.619, 8.668, 8.48], [2.504, 10.096, 7.048], [2.319, 4.42, 5.792], [2.261, 8.677, 6.246], [0.765, 8.012, 6.186], [6.963, 6.89, 10.187], [1.303, 0.606, 6.675], [10.314, 9.224, 5.575], [8.194, 8.194, 12.053], [5.412, 8.695, 6.469], [7.575, 3.194, 5.716], [4.44, 6.761, 13.223], [5.098, 0.141, 11.296], [4.661, 4.084, 10.535], [7.013, 7.098, 11.796], [9.003, 1.142, 11.014], [10.239, 4.42, 10.034], [4.936, 7.294, 7.211], [7.544, 4.323, 13.256], [0.999, 2.938, 11.278], [6.409, 2.52, 8.018], [6.594, 1.3, 9.08], [6.242, 6.45, 7.658], [2.136, 3.349, 10.183], [8.523, 5.543, 8.638], [9.628, 8.67, 11.534], [10.264, 0.127, 6.459], [8.084, 1.093, 9.664], [0.798, 4.079, 12.448], [3.716, 0.452, 12.056], [7.437, 5.851, 12.708], [5.533, 7.53, 12.288], [9.132, 2.937, 6.122], [0.816, 5.0, 6.046], [6.099, 10.469, 8.269], [2.371, 8.646, 10.881], [6.217, 2.586, 6.393], [9.75, 4.507, 8.512], [2.932, 7.238, 12.934], [9.269, 3.171, 7.727], [0.504, 5.069, 7.644], [4.152, 6.164, 6.335], [0.719, 6.55, 5.482], [4.751, 9.4, 10.308], [3.755, 4.588, 6.565], [4.851, 7.113, 14.758], [2.544, 9.824, 8.64], [3.454, 4.271, 8.129], [0.37, 7.945, 12.315], [7.463, 6.754, 8.651], [6.372, 3.492, 12.501], [8.009, 1.373, 12.252], [3.888, 0.28, 6.645], [4.923, 3.544, 6.067], [3.422, 8.797, 9.603], [9.679, 10.195, 7.922], [10.237, 2.38, 18.071], [2.781, 2.415, 21.566], [0.055, 2.407, 21.761], [4.185, 7.656, 22.056], [2.813, 0.658, 23.517], [8.065, 0.659, 23.517], [9.934, 3.801, 16.348], [2.781, 5.414, 18.163], [0.049, 5.903, 21.765], [8.059, 4.158, 23.532], [4.306, 4.179, 20.038], [1.478, 8.143, 18.682], [4.48, 5.192, 12.959], [3.197, 2.166, 17.824], [9.432, 4.154, 22.056], [2.809, 4.155, 23.526], [0.374, 0.652, 23.576], [6.626, 2.156, 18.932], [2.772, 5.901, 21.569], [9.0, 3.828, 12.76], [8.022, 5.901, 21.571], [4.698, 5.925, 18.978], [8.031, 2.417, 21.57], [0.055, 9.402, 21.757], [6.854, 1.414, 16.319], [9.365, 7.666, 19.712], [1.522, 2.406, 23.148], [8.062, 7.654, 23.522], [10.421, 5.629, 17.437], [5.62, 7.661, 23.586], [3.318, 3.973, 16.625], [8.417, 0.368, 15.848], [4.129, 0.557, 19.918], [6.661, 6.0, 19.136], [4.185, 4.158, 22.056], [6.774, 2.409, 23.153], [5.301, 9.406, 21.764], [3.038, 5.908, 15.749], [4.719, 3.398, 15.395], [8.144, 6.931, 17.079], [1.428, 0.142, 18.932], [4.804, 6.828, 17.094], [5.105, 4.036, 17.774], [0.37, 7.655, 23.581], [6.462, 3.327, 16.373], [5.625, 0.658, 23.578], [9.437, 7.652, 22.053], [5.618, 4.158, 23.585], [10.179, 9.467, 19.069], [4.191, 0.659, 22.052], [2.81, 7.654, 23.523], [6.769, 5.907, 23.156], [5.306, 2.41, 21.763], [4.704, 2.422, 19.24], [5.298, 5.909, 21.77], [1.329, 1.402, 17.264], [2.779, 9.405, 21.568], [2.99, 9.397, 19.485], [8.569, 5.915, 18.928], [8.187, 3.964, 17.543], [1.521, 9.402, 23.148], [9.576, 9.946, 17.309], [8.031, 9.405, 21.569], [8.576, 2.47, 19.279], [0.367, 4.153, 23.582], [9.442, 0.654, 22.051], [6.772, 9.406, 23.15], [9.3, 0.613, 19.911], [1.458, 3.249, 16.293], [1.518, 5.902, 23.152], [1.666, 0.063, 15.833], [1.551, 6.732, 17.222], [7.1, 9.102, 16.393], [3.077, 1.643, 12.279], [1.745, 1.703, 12.092], [9.2, 4.241, 19.948], [9.596, 1.921, 15.627], [10.21, 4.196, 13.303], [10.309, 4.646, 14.565], [4.749, 9.662, 17.184], [7.965, 10.321, 14.015], [7.394, 0.33, 12.913], [1.678, 9.376, 15.131], [4.236, 6.623, 15.88], [7.576, 7.986, 16.73], [0.85, 6.15, 10.57], [1.894, 9.47, 13.727], [4.1, 7.715, 19.842], [1.499, 8.183, 15.766], [6.234, 10.3, 12.39], [7.458, 4.207, 14.866]]}, "structure_after_r2SCAN": {"cell_angstrom": [10.5, 10.5, 29.0], "elements": "O Si O O Si O O O O O O O Si Si O O Si Si O O Si O O O O O O Si Si O Si Si O Si Si Si O Si O O O Si Si O O O O O Si Si O O Si Si O O O O O O Si O O O O Si O O O O Si O O O O Hf O O Hf O O O O O O O Hf O O O O O O Hf O O O O Hf O O O Hf Hf O O Hf Hf O O O O O O O O Hf O Hf O Hf Hf O Hf O Hf O Hf O Hf Hf O Hf O O Hf O Hf Hf O O Hf O Hf O B O O O B O Hg O B B B B Hg O O O O O", "tags": "1110101000100111000001001001111110110001010111110001001000010100101100101222221122111122212121221122121111222111111212221222212121112121222112111111111111111111111", "positions_angstrom": [[2.914, 5.98, 10.174], [1.919, 8.458, 12.425], [10.174, 2.166, 10.672], [10.174, 3.996, 5.414], [4.792, 3.913, 12.141], [6.128, 1.006, 5.892], [5.593, 1.411, 10.351], [4.032, 7.667, 8.515], [0.287, 7.834, 7.73], [8.171, 8.088, 8.079], [3.699, 2.85, 12.628], [9.475, 1.37, 5.805], [5.433, 10.312, 6.786], [3.282, 4.48, 9.725], [9.862, 8.185, 10.002], [9.71, 10.265, 11.378], [9.619, 8.668, 8.48], [2.504, 10.096, 7.048], [2.319, 4.42, 5.792], [2.261, 8.677, 6.246], [0.765, 8.012, 6.186], [6.965, 6.875, 10.179], [1.303, 0.606, 6.675], [10.314, 9.224, 5.575], [8.186, 8.176, 12.056], [5.412, 8.695, 6.469], [7.575, 3.194, 5.716], [4.399, 6.85, 13.113], [5.063, 0.194, 11.287], [4.665, 4.147, 10.543], [7.005, 7.097, 11.77], [9.0, 1.163, 10.945], [10.261, 4.437, 10.038], [4.936, 7.294, 7.211], [7.498, 4.304, 13.228], [0.945, 3.024, 11.2], [6.409, 2.52, 8.018], [6.594, 1.3, 9.08], [6.242, 6.45, 7.658], [2.142, 3.401, 10.164], [8.523, 5.543, 8.638], [9.607, 8.691, 11.532], [10.264, 0.127, 6.459], [8.091, 1.065, 9.605], [0.758, 4.132, 12.419], [3.69, 0.584, 12.015], [7.354, 5.83, 12.694], [5.517, 7.562, 12.193], [9.132, 2.937, 6.122], [0.816, 5.0, 6.046], [6.099, 10.469, 8.269], [2.341, 8.67, 10.847], [6.217, 2.586, 6.393], [9.75, 4.507, 8.512], [2.864, 7.242, 12.867], [9.269, 3.171, 7.727], [0.504, 5.069, 7.644], [4.152, 6.164, 6.335], [0.719, 6.55, 5.482], [4.722, 9.434, 10.328], [3.755, 4.588, 6.565], [4.77, 7.398, 14.614], [2.544, 9.824, 8.64], [3.454, 4.271, 8.129], [0.334, 8.0, 12.338], [7.463, 6.754, 8.651], [6.299, 3.481, 12.522], [7.952, 1.408, 12.143], [3.888, 0.28, 6.645], [4.923, 3.544, 6.067], [3.424, 8.805, 9.587], [9.679, 10.195, 7.922], [10.222, 2.499, 17.94], [2.71, 2.475, 21.307], [-0.015, 2.466, 21.502], [4.114, 7.716, 21.797], [2.743, 0.718, 23.258], [7.994, 0.718, 23.259], [9.869, 3.923, 16.228], [2.862, 5.622, 17.952], [-0.022, 5.963, 21.506], [7.988, 4.217, 23.273], [4.317, 4.225, 19.783], [1.38, 8.204, 18.582], [4.484, 5.268, 12.981], [3.19, 2.343, 17.618], [9.361, 4.213, 21.798], [2.738, 4.215, 23.268], [0.304, 0.712, 23.317], [6.508, 2.195, 18.458], [2.702, 5.961, 21.31], [8.96, 3.833, 12.744], [7.952, 5.961, 21.312], [4.672, 5.969, 18.889], [7.961, 2.477, 21.312], [-0.015, 9.461, 21.498], [6.504, 1.08, 15.975], [9.291, 7.741, 19.448], [1.452, 2.466, 22.89], [7.991, 7.714, 23.263], [10.422, 5.66, 17.379], [5.55, 7.721, 23.327], [3.315, 4.131, 16.368], [8.402, 0.339, 15.646], [4.1, 0.551, 19.584], [6.577, 6.268, 18.757], [4.114, 4.217, 21.797], [6.703, 2.469, 22.894], [5.231, 9.466, 21.506], [3.039, 6.156, 15.623], [4.677, 3.344, 15.268], [8.203, 6.644, 16.712], [1.4, 0.213, 18.718], [4.179, 7.913, 16.803], [5.106, 4.291, 17.468], [0.3, 7.714, 23.322], [6.371, 3.238, 16.291], [5.554, 0.717, 23.32], [9.366, 7.712, 21.794], [5.547, 4.217, 23.326], [10.129, 9.549, 18.886], [4.12, 0.719, 21.794], [2.739, 7.714, 23.265], [6.698, 5.966, 22.898], [5.236, 2.47, 21.505], [4.619, 2.433, 19.038], [5.228, 5.969, 21.511], [1.308, 1.54, 17.115], [2.709, 9.465, 21.309], [2.917, 9.419, 19.306], [8.495, 6.001, 18.749], [8.111, 3.962, 17.398], [1.451, 9.462, 22.89], [9.577, 9.985, 17.095], [7.961, 9.464, 21.31], [8.505, 2.543, 19.054], [0.297, 4.213, 23.324], [9.371, 0.714, 21.792], [6.701, 9.466, 22.892], [9.21, 0.685, 19.654], [1.411, 3.386, 16.121], [1.447, 5.961, 22.894], [1.72, 0.146, 15.746], [1.482, 6.866, 17.09], [7.347, 8.871, 15.993], [2.999, 1.743, 12.244], [1.668, 1.774, 12.064], [9.106, 4.31, 19.713], [9.387, 2.022, 15.576], [10.165, 4.278, 13.232], [10.258, 4.858, 14.461], [5.225, 9.769, 16.366], [8.111, 10.277, 13.818], [7.397, 0.346, 12.804], [1.626, 9.466, 15.028], [3.963, 7.155, 15.676], [7.736, 7.729, 16.328], [0.894, 6.215, 10.408], [1.926, 9.521, 13.656], [4.051, 7.782, 19.633], [1.303, 8.29, 15.66], [6.17, 10.343, 12.433], [7.419, 4.133, 14.842]]}, "run_times": ["melt and quench of 2 cells with the learned potential PET-MAD, 64 runs (163 atoms): 2,008 to 6,392 s each on 4 vCPUs (AMD EPYC, Intel Xeon).", "r²SCAN relaxation, 120 runs (163 atoms): 135 to 1,587 s each on 16 vCPUs (AMD EPYC, Intel Xeon).", "HSE06 single point, 3 runs (163 atoms): 745 to 1,022 s each on 16 vCPUs (Intel Xeon)."]}